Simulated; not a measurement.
{"formula": "La2ZnScS5", "space_group": "Cmc2_1", "property": "orbital make-up of the electronic states", "method": {"name": "r²SCAN, with Löwdin's projections of the states", "program": "our DFT code", "known_error": "In our tests on 61 crystals, our DFT code and VASP agreed within 0.05 eV on a centre and 1 point on a share nine times in ten, but another choice of orbitals often changes a share by 10 to 60% of itself, and typically moves a centre by 0.1 eV, or by 0.3 for an early metal's d and 0.7 for a metal's p."}, "notes": ["Our DFT code projects the states on free atoms' orbitals, made orthogonal by Löwdin's method, and our own script averages over energy, so counts and shares are approximate.", "A shell's centre is the mean energy of the middle 80% of its filled states, over all its element's atoms, and its marks are the means around their 10% and 90% points. Its count includes its share of the bonds, so a formally empty shell has one too.", "In our tests against measurement (in arXiv:1505.05245 and arXiv:2007.11150), r²SCAN put the d states of Zn and Cd 1.6 to 3.2 eV too high.", "Energies are from the Fermi level, and states are counted down to −12 eV, or −17 for La 5d, Zn 3d, Sc 3d and S 3p. A shell may have gaps between its marks, so its centre is a mean and needn't be a level. Weight in a distant band can pull a mark far out, and the centre too.", "Densities of states are of both spins, and are converged to about 5%, except beside narrow peaks and in dips. Those at the Fermi level are averaged over about 0.1 eV, so beside a steep edge they take in its tail.", "The rest of the states lies in shells that aren't named, such as most elements' outer s, or in no orbital, as between the atoms. Most metals' empty p shells aren't projected on, so their neighbours' counts and shares take in part of that weight.", "The d shells of La and Sc are wide enough to take in part of the neighbours' states, so their weight in the filled states and at the Fermi level can be too high.", "The f shell of La is empty in the free atom, so its count is mixed in from other states, and its weight in the filled states and at the Fermi level depends much on the projection."], "structure": {"cell": {"a": 3.893, "b": 16.856, "c": 11.851}, "sites": [["La", "4a", 0, 0.1172, 0], ["La", "4a", 0, 0.1327, 0.3754], ["Zn", "4a", 0, 0.4481, 0.2396], ["Sc", "4a", 0, 0.2007, 0.6722], ["S", "4a", 0, 0.0475, 0.6377], ["S", "4a", 0, 0.2912, 0.025], ["S", "4a", 0, 0.3117, 0.323], ["S", "4a", 0, 0.3528, 0.6837], ["S", "4a", 0, 0.4959, 0.9136]], "relaxed_in": "r²SCAN", "starting_structure": "a calculated one from the Alexandria database"}, "values": {"filled_shells": {"La 5d": {"electrons_per_atom": 1.8, "centre_eV": null, "lower_mark_eV": null, "upper_mark_eV": -1.4}, "La 4f": {"electrons_per_atom": 0.2, "centre_eV": -3.4, "lower_mark_eV": -5.3, "upper_mark_eV": -0.2}, "Zn 3d": {"electrons_per_atom": 10.0, "centre_eV": -8.73, "lower_mark_eV": -9.0, "upper_mark_eV": -8.0}, "Sc 3d": {"electrons_per_atom": 1.7, "centre_eV": null, "lower_mark_eV": null, "upper_mark_eV": -0.5}, "S 3p": {"electrons_per_atom": 4.8, "centre_eV": -4.66, "lower_mark_eV": -6.4, "upper_mark_eV": -3.3}}, "states_at_the_fermi_level_per_eV_per_atom": 0.2, "mean_states_per_eV_per_atom_in_ranges_from_the_fermi_level": {"−1.5 to 0 eV": 0.074, "−0.3 to 0 eV": 0.16, "0 to 0.3 eV": 0.5, "0 to 1.5 eV": 2.18}, "shares_at_the_fermi_level_percent": {"La 5d": 42, "Sc 3d": 29, "La 4f": 16, "S 3p": 7, "the rest": 7}, "states_at_the_fermi_level_per_eV_per_atom_of_its_element": {"La 5d": 0.38, "La 4f": 0.14, "Zn 3d": 0.001, "Sc 3d": 0.53, "S 3p": 0.026}}, "ground_state": {"method": "r²SCAN", "program": "our DFT code", "energy_above_hull_meV_per_atom": 51, "magnetic_order": "none"}, "notes_on_the_results": {"notes": ["Part of La 5d lies far down, among the s bands, which pull its lower mark down to −13.2 eV, and can pull its centre too, which comes out at −5.39 eV, so neither is given as a value.", "Part of Sc 3d lies far down, among the s bands, which pull its lower mark down to −10.5 eV, and can pull its centre too, which comes out at −4.43 eV, so neither is given as a value.", "Within 1.5 eV of the Fermi level the density of states, per eV and atom and averaged over about 0.1 eV, is highest (6.70) at +1.40 eV. Unaveraged, it is under 0.002, as in a gap or a very light band, from about −2.49 to −1.34 eV."]}, "run_times": {"this_property": ["Our DFT code, r²SCAN single point with density of states (18 atoms, 243 k-points, 1,734-point k-mesh for the density of states): 2.8 min on 16 vCPUs (AMD EPYC)."]}}